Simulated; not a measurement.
{"series": "on several surfaces: SiH₂I₂ binds at X–H and loses H as H₂", "what_changes": "the surface", "about": "These values are gathered from the members' own records, and the series may have further members that aren't given here. A pair of members is compared in the methods that have both. The methods disagree on it if two put it in opposite orders, each by more than any stated margin, and it's otherwise too close to tell if one is within that margin. Signs are counted likewise. A percentage is null where the mean size is within the margin. Agreement between methods doesn't show that they're right.", "quantities": [{"quantity": "the barrier from the lowest earlier minimum on the surface to the saddle, in eV", "methods_and_checks": ["Plane-wave PAW DFT on slabs in VASP 6.6.1, with no zero-point terms. A learned potential proposed the structures, r²SCAN+rVV10 converged them, and any other method is a single point on those. This sort of step missed our check against measurements. Against 4 measured apparent activation energies, of silanes with silica's OH and of water with Al–CH₃, with zero-point terms added, r²SCAN+rVV10 was off by 0.27 eV on average (31% of their mean size), and too low in 2. On the same structures the error was 0.26 eV (30%) in HSE06-D3(BJ), 0.28 eV (33%) in rev-vdW-DF2, 0.48 eV (56%) in RPBE. Of 5 differences over 0.3 eV between those cases, r²SCAN+rVV10 had the right sign in 3, and was off by 0.45 eV (55%) on average. One reference was measured in supercritical CO₂, and one is our slope through two measured rates. No barrier of a metal precursor, or on a nitride, was checked. As a rough test of energies, one molecule's ligand exchanges in r²SCAN+rVV10 released this share of a whole cycle's measured heat, which includes the film's condensation: 72% for Al₂O₃. These checks, and any counts of repeated searches, are from calculations in our DFT code, another code. On our DFT code's structures for 81 cases, VASP's barriers and energies differed from that code's by a mean 0.016 eV in r²SCAN+rVV10 (1.4% of their mean size), by 0.009 eV or less in HSE06-D3(BJ) and RPBE (under 1%), and by 0.031 eV in rev-vdW-DF2 (3%). In the 38 quickest of 64 cases that were repeated whole, r²SCAN+rVV10's values differed by a median 0.013 eV (1%). But three of those searches ended with another path or site, and had values up to fourfold, or 1.5 eV, apart. RPBE has no dispersion term, so can put a state that dispersion binds, as it does a large adsorbed molecule, far too high. The methods' agreement is therefore also counted without it. A value “on a cluster” is a hybrid's on the slab, corrected to the named method on a cluster that is cut from it, and so isn't independent of that hybrid's."], "members": [{"member": "amorphous SiO₂ with 4.1 OH per nm²", "note": "Its own record lists a doubt. It lies at whichever site of one amorphous patch its own search chose, so a difference from another member can be that of their sites.", "r²SCAN+rVV10": 1.29, "CCSD(T) on a cluster": 1.67, "HSE06-D3(BJ)": 1.46, "rev-vdW-DF2": 1.33, "RPBE": 1.4, "ωB97M-V on a cluster": 1.66}, {"member": "α-cristobalite SiO₂(101) with 4.9 single silanols per nm²", "r²SCAN+rVV10": 1.44, "CCSD(T) on a cluster": 1.71, "HSE06-D3(BJ)": 1.54, "rev-vdW-DF2": 1.42, "RPBE": 1.42, "ωB97M-V on a cluster": 1.64}, {"member": "β-Si₃N₄(0001) with 6.0 NH₂ and 6.0 NH per nm²", "r²SCAN+rVV10": 1.49, "CCSD(T) on a cluster": 1.63, "HSE06-D3(BJ)": 1.5, "rev-vdW-DF2": 1.4, "RPBE": 1.43, "ωB97M-V on a cluster": 1.65}], "agreement": {"margin": 0.03, "all methods but CCSD(T) on a cluster and RPBE and ωB97M-V on a cluster": {"on_each_member's_sign": {"agree": 3, "disagree": 0}, "on_each_pair's_order": {"agree": 2, "disagree": 1}}, "all methods": {"on_each_member's_sign": {"agree": 3, "disagree": 0}, "on_each_pair's_order": {"agree": 0, "disagree": 2, "too_close_to_tell": 1}}, "HSE06-D3(BJ) against r²SCAN+rVV10": {"on_each_member's_sign": {"agree": 3, "disagree": 0}, "on_each_pair's_order": {"agree": 2, "disagree": 1}, "mean_difference": 0.0933, "mean_absolute_difference_as_percent_of_the_mean_size": 6.6, "mean_absolute_difference_in_changes_between_members_as_percent_of_their_mean_size": 80.0}, "rev-vdW-DF2 against r²SCAN+rVV10": {"on_each_member's_sign": {"agree": 3, "disagree": 0}, "on_each_pair's_order": {"agree": 2, "disagree": 0, "too_close_to_tell": 1}, "mean_difference": -0.0233, "mean_absolute_difference_as_percent_of_the_mean_size": 3.6, "mean_absolute_difference_in_changes_between_members_as_percent_of_their_mean_size": 65.0}, "CCSD(T) on a cluster against r²SCAN+rVV10": {"on_each_member's_sign": {"agree": 3, "disagree": 0}, "on_each_pair's_order": {"agree": 1, "disagree": 2}, "mean_difference": 0.263, "mean_absolute_difference_as_percent_of_the_mean_size": 18.7, "mean_absolute_difference_in_changes_between_members_as_percent_of_their_mean_size": 120.0}, "RPBE against r²SCAN+rVV10": {"on_each_member's_sign": {"agree": 3, "disagree": 0}, "on_each_pair's_order": {"agree": 0, "disagree": 0, "too_close_to_tell": 3}, "mean_difference": 0.01, "mean_absolute_difference_as_percent_of_the_mean_size": 4.5, "mean_absolute_difference_in_changes_between_members_as_percent_of_their_mean_size": 85.0}, "ωB97M-V on a cluster against r²SCAN+rVV10": {"on_each_member's_sign": {"agree": 3, "disagree": 0}, "on_each_pair's_order": {"agree": 0, "disagree": 0, "too_close_to_tell": 3}, "mean_difference": 0.243, "mean_absolute_difference_as_percent_of_the_mean_size": 17.3, "mean_absolute_difference_in_changes_between_members_as_percent_of_their_mean_size": 105.0}}}, {"quantity": "the largest rise on the whole way from the reactants to the products, any desorption included, in eV", "methods_and_checks": ["Plane-wave PAW DFT on slabs in VASP 6.6.1, with no zero-point terms. A learned potential proposed the structures, r²SCAN+rVV10 converged them, and any other method is a single point on those. This sort of step missed our check against measurements. Against 4 measured apparent activation energies, of silanes with silica's OH and of water with Al–CH₃, with zero-point terms added, r²SCAN+rVV10 was off by 0.27 eV on average (31% of their mean size), and too low in 2. On the same structures the error was 0.26 eV (30%) in HSE06-D3(BJ), 0.28 eV (33%) in rev-vdW-DF2, 0.48 eV (56%) in RPBE. Of 5 differences over 0.3 eV between those cases, r²SCAN+rVV10 had the right sign in 3, and was off by 0.45 eV (55%) on average. One reference was measured in supercritical CO₂, and one is our slope through two measured rates. No barrier of a metal precursor, or on a nitride, was checked. As a rough test of energies, one molecule's ligand exchanges in r²SCAN+rVV10 released this share of a whole cycle's measured heat, which includes the film's condensation: 72% for Al₂O₃. These checks, and any counts of repeated searches, are from calculations in our DFT code, another code. On our DFT code's structures for 81 cases, VASP's barriers and energies differed from that code's by a mean 0.016 eV in r²SCAN+rVV10 (1.4% of their mean size), by 0.009 eV or less in HSE06-D3(BJ) and RPBE (under 1%), and by 0.031 eV in rev-vdW-DF2 (3%). In the 38 quickest of 64 cases that were repeated whole, r²SCAN+rVV10's values differed by a median 0.013 eV (1%). But three of those searches ended with another path or site, and had values up to fourfold, or 1.5 eV, apart. RPBE has no dispersion term, so can put a state that dispersion binds, as it does a large adsorbed molecule, far too high. The methods' agreement is therefore also counted without it. A value “on a cluster” is a hybrid's on the slab, corrected to the named method on a cluster that is cut from it, and so isn't independent of that hybrid's."], "members": [{"member": "amorphous SiO₂ with 4.1 OH per nm²", "note": "Its own record lists a doubt. It lies at whichever site of one amorphous patch its own search chose, so a difference from another member can be that of their sites.", "r²SCAN+rVV10": 1.29, "CCSD(T) on a cluster": 1.67, "HSE06-D3(BJ)": 1.46, "rev-vdW-DF2": 1.33, "RPBE": 1.6, "ωB97M-V on a cluster": 1.66}, {"member": "α-cristobalite SiO₂(101) with 4.9 single silanols per nm²", "r²SCAN+rVV10": 1.44, "CCSD(T) on a cluster": 1.71, "HSE06-D3(BJ)": 1.54, "rev-vdW-DF2": 1.42, "RPBE": 1.69, "ωB97M-V on a cluster": 1.64}, {"member": "β-Si₃N₄(0001) with 6.0 NH₂ and 6.0 NH per nm²", "r²SCAN+rVV10": 1.49, "CCSD(T) on a cluster": 1.63, "HSE06-D3(BJ)": 1.5, "rev-vdW-DF2": 1.4, "RPBE": 1.71, "ωB97M-V on a cluster": 1.65}], "agreement": {"margin": 0.03, "all methods but CCSD(T) on a cluster and RPBE and ωB97M-V on a cluster": {"on_each_member's_sign": {"agree": 3, "disagree": 0}, "on_each_pair's_order": {"agree": 2, "disagree": 1}}, "all methods": {"on_each_member's_sign": {"agree": 3, "disagree": 0}, "on_each_pair's_order": {"agree": 0, "disagree": 2, "too_close_to_tell": 1}}, "HSE06-D3(BJ) against r²SCAN+rVV10": {"on_each_member's_sign": {"agree": 3, "disagree": 0}, "on_each_pair's_order": {"agree": 2, "disagree": 1}, "mean_difference": 0.0933, "mean_absolute_difference_as_percent_of_the_mean_size": 6.6, "mean_absolute_difference_in_changes_between_members_as_percent_of_their_mean_size": 80.0}, "rev-vdW-DF2 against r²SCAN+rVV10": {"on_each_member's_sign": {"agree": 3, "disagree": 0}, "on_each_pair's_order": {"agree": 2, "disagree": 0, "too_close_to_tell": 1}, "mean_difference": -0.0233, "mean_absolute_difference_as_percent_of_the_mean_size": 3.6, "mean_absolute_difference_in_changes_between_members_as_percent_of_their_mean_size": 65.0}, "CCSD(T) on a cluster against r²SCAN+rVV10": {"on_each_member's_sign": {"agree": 3, "disagree": 0}, "on_each_pair's_order": {"agree": 1, "disagree": 2}, "mean_difference": 0.263, "mean_absolute_difference_as_percent_of_the_mean_size": 18.7, "mean_absolute_difference_in_changes_between_members_as_percent_of_their_mean_size": 120.0}, "RPBE against r²SCAN+rVV10": {"on_each_member's_sign": {"agree": 3, "disagree": 0}, "on_each_pair's_order": {"agree": 2, "disagree": 0, "too_close_to_tell": 1}, "mean_difference": 0.26, "mean_absolute_difference_as_percent_of_the_mean_size": 18.5, "mean_absolute_difference_in_changes_between_members_as_percent_of_their_mean_size": 45.0}, "ωB97M-V on a cluster against r²SCAN+rVV10": {"on_each_member's_sign": {"agree": 3, "disagree": 0}, "on_each_pair's_order": {"agree": 0, "disagree": 0, "too_close_to_tell": 3}, "mean_difference": 0.243, "mean_absolute_difference_as_percent_of_the_mean_size": 17.3, "mean_absolute_difference_in_changes_between_members_as_percent_of_their_mean_size": 105.0}}}, {"quantity": "the saddle's energy from the gas, in eV", "methods_and_checks": ["Plane-wave PAW DFT on slabs in VASP 6.6.1, with no zero-point terms. A learned potential proposed the structures, r²SCAN+rVV10 converged them, and any other method is a single point on those. This sort of step missed our check against measurements. Against 4 measured apparent activation energies, of silanes with silica's OH and of water with Al–CH₃, with zero-point terms added, r²SCAN+rVV10 was off by 0.27 eV on average (31% of their mean size), and too low in 2. On the same structures the error was 0.26 eV (30%) in HSE06-D3(BJ), 0.28 eV (33%) in rev-vdW-DF2, 0.48 eV (56%) in RPBE. Of 5 differences over 0.3 eV between those cases, r²SCAN+rVV10 had the right sign in 3, and was off by 0.45 eV (55%) on average. One reference was measured in supercritical CO₂, and one is our slope through two measured rates. No barrier of a metal precursor, or on a nitride, was checked. As a rough test of energies, one molecule's ligand exchanges in r²SCAN+rVV10 released this share of a whole cycle's measured heat, which includes the film's condensation: 72% for Al₂O₃. These checks, and any counts of repeated searches, are from calculations in our DFT code, another code. On our DFT code's structures for 81 cases, VASP's barriers and energies differed from that code's by a mean 0.016 eV in r²SCAN+rVV10 (1.4% of their mean size), by 0.009 eV or less in HSE06-D3(BJ) and RPBE (under 1%), and by 0.031 eV in rev-vdW-DF2 (3%). In the 38 quickest of 64 cases that were repeated whole, r²SCAN+rVV10's values differed by a median 0.013 eV (1%). But three of those searches ended with another path or site, and had values up to fourfold, or 1.5 eV, apart. RPBE has no dispersion term, so can put a state that dispersion binds, as it does a large adsorbed molecule, far too high. The methods' agreement is therefore also counted without it. A value “on a cluster” is a hybrid's on the slab, corrected to the named method on a cluster that is cut from it, and so isn't independent of that hybrid's."], "members": [{"member": "amorphous SiO₂ with 4.1 OH per nm²", "note": "Its own record lists a doubt. It lies at whichever site of one amorphous patch its own search chose, so a difference from another member can be that of their sites.", "r²SCAN+rVV10": 0.59, "CCSD(T) on a cluster": 0.77, "HSE06-D3(BJ)": 0.5, "rev-vdW-DF2": 0.59, "RPBE": 1.6, "ωB97M-V on a cluster": 0.72}, {"member": "α-cristobalite SiO₂(101) with 4.9 single silanols per nm²", "r²SCAN+rVV10": 0.91, "CCSD(T) on a cluster": 1.0, "HSE06-D3(BJ)": 0.81, "rev-vdW-DF2": 0.92, "RPBE": 1.69, "ωB97M-V on a cluster": 0.93}, {"member": "β-Si₃N₄(0001) with 6.0 NH₂ and 6.0 NH per nm²", "r²SCAN+rVV10": 0.8, "CCSD(T) on a cluster": 0.87, "HSE06-D3(BJ)": 0.62, "rev-vdW-DF2": 0.79, "RPBE": 1.71, "ωB97M-V on a cluster": 0.84}], "agreement": {"margin": 0.03, "all methods but CCSD(T) on a cluster and RPBE and ωB97M-V on a cluster": {"on_each_member's_sign": {"agree": 3, "disagree": 0}, "on_each_pair's_order": {"agree": 3, "disagree": 0}}, "all methods": {"on_each_member's_sign": {"agree": 3, "disagree": 0}, "on_each_pair's_order": {"agree": 2, "disagree": 0, "too_close_to_tell": 1}}, "HSE06-D3(BJ) against r²SCAN+rVV10": {"on_each_member's_sign": {"agree": 3, "disagree": 0}, "on_each_pair's_order": {"agree": 3, "disagree": 0}, "mean_difference": -0.123, "mean_absolute_difference_as_percent_of_the_mean_size": 16.1, "mean_absolute_difference_in_changes_between_members_as_percent_of_their_mean_size": 28.1}, "rev-vdW-DF2 against r²SCAN+rVV10": {"on_each_member's_sign": {"agree": 3, "disagree": 0}, "on_each_pair's_order": {"agree": 3, "disagree": 0}, "mean_difference": 0.0, "mean_absolute_difference_as_percent_of_the_mean_size": 0.9, "mean_absolute_difference_in_changes_between_members_as_percent_of_their_mean_size": 6.3}, "CCSD(T) on a cluster against r²SCAN+rVV10": {"on_each_member's_sign": {"agree": 3, "disagree": 0}, "on_each_pair's_order": {"agree": 3, "disagree": 0}, "mean_difference": 0.113, "mean_absolute_difference_as_percent_of_the_mean_size": 14.8, "mean_absolute_difference_in_changes_between_members_as_percent_of_their_mean_size": 34.4}, "RPBE against r²SCAN+rVV10": {"on_each_member's_sign": {"agree": 3, "disagree": 0}, "on_each_pair's_order": {"agree": 2, "disagree": 0, "too_close_to_tell": 1}, "mean_difference": 0.9, "mean_absolute_difference_as_percent_of_the_mean_size": 117.4, "mean_absolute_difference_in_changes_between_members_as_percent_of_their_mean_size": 71.9}, "ωB97M-V on a cluster against r²SCAN+rVV10": {"on_each_member's_sign": {"agree": 3, "disagree": 0}, "on_each_pair's_order": {"agree": 3, "disagree": 0}, "mean_difference": 0.0633, "mean_absolute_difference_as_percent_of_the_mean_size": 8.3, "mean_absolute_difference_in_changes_between_members_as_percent_of_their_mean_size": 34.4}}}, {"quantity": "the adsorption energy, in eV", "methods_and_checks": ["Plane-wave PAW DFT on slabs in VASP 6.6.1, with no zero-point terms. A learned potential proposed the structures, r²SCAN+rVV10 converged them, and any other method is a single point on those. This sort of step missed our check against measurements. Against 4 measured apparent activation energies, of silanes with silica's OH and of water with Al–CH₃, with zero-point terms added, r²SCAN+rVV10 was off by 0.27 eV on average (31% of their mean size), and too low in 2. On the same structures the error was 0.26 eV (30%) in HSE06-D3(BJ), 0.28 eV (33%) in rev-vdW-DF2, 0.48 eV (56%) in RPBE. Of 5 differences over 0.3 eV between those cases, r²SCAN+rVV10 had the right sign in 3, and was off by 0.45 eV (55%) on average. One reference was measured in supercritical CO₂, and one is our slope through two measured rates. No barrier of a metal precursor, or on a nitride, was checked. As a rough test of energies, one molecule's ligand exchanges in r²SCAN+rVV10 released this share of a whole cycle's measured heat, which includes the film's condensation: 72% for Al₂O₃. These checks, and any counts of repeated searches, are from calculations in our DFT code, another code. On our DFT code's structures for 81 cases, VASP's barriers and energies differed from that code's by a mean 0.016 eV in r²SCAN+rVV10 (1.4% of their mean size), by 0.009 eV or less in HSE06-D3(BJ) and RPBE (under 1%), and by 0.031 eV in rev-vdW-DF2 (3%). In the 38 quickest of 64 cases that were repeated whole, r²SCAN+rVV10's values differed by a median 0.013 eV (1%). But three of those searches ended with another path or site, and had values up to fourfold, or 1.5 eV, apart. RPBE has no dispersion term, so can put a state that dispersion binds, as it does a large adsorbed molecule, far too high. The methods' agreement is therefore also counted without it. A value “on a cluster” is a hybrid's on the slab, corrected to the named method on a cluster that is cut from it, and so isn't independent of that hybrid's."], "members": [{"member": "amorphous SiO₂ with 4.1 OH per nm²", "note": "Its own record lists a doubt. It lies at whichever site of one amorphous patch its own search chose, so a difference from another member can be that of their sites.", "r²SCAN+rVV10": -0.7, "CCSD(T) on a cluster": -0.91, "HSE06-D3(BJ)": -0.97, "rev-vdW-DF2": -0.73, "RPBE": 0.21, "ωB97M-V on a cluster": -0.94}, {"member": "α-cristobalite SiO₂(101) with 4.9 single silanols per nm²", "r²SCAN+rVV10": -0.53, "CCSD(T) on a cluster": -0.71, "HSE06-D3(BJ)": -0.72, "rev-vdW-DF2": -0.5, "RPBE": 0.27, "ωB97M-V on a cluster": -0.71}, {"member": "β-Si₃N₄(0001) with 6.0 NH₂ and 6.0 NH per nm²", "r²SCAN+rVV10": -0.68, "CCSD(T) on a cluster": -0.76, "HSE06-D3(BJ)": -0.88, "rev-vdW-DF2": -0.61, "RPBE": 0.28, "ωB97M-V on a cluster": -0.81}], "agreement": {"margin": 0.03, "all methods but CCSD(T) on a cluster and RPBE and ωB97M-V on a cluster": {"on_each_member's_sign": {"agree": 3, "disagree": 0}, "on_each_pair's_order": {"agree": 2, "disagree": 0, "too_close_to_tell": 1}}, "all methods": {"on_each_member's_sign": {"agree": 0, "disagree": 3}, "on_each_pair's_order": {"agree": 1, "disagree": 0, "too_close_to_tell": 2}}, "HSE06-D3(BJ) against r²SCAN+rVV10": {"on_each_member's_sign": {"agree": 3, "disagree": 0}, "on_each_pair's_order": {"agree": 2, "disagree": 0, "too_close_to_tell": 1}, "mean_difference": -0.22, "mean_absolute_difference_as_percent_of_the_mean_size": 34.6, "mean_absolute_difference_in_changes_between_members_as_percent_of_their_mean_size": 47.1}, "rev-vdW-DF2 against r²SCAN+rVV10": {"on_each_member's_sign": {"agree": 3, "disagree": 0}, "on_each_pair's_order": {"agree": 2, "disagree": 0, "too_close_to_tell": 1}, "mean_difference": 0.0233, "mean_absolute_difference_as_percent_of_the_mean_size": 6.8, "mean_absolute_difference_in_changes_between_members_as_percent_of_their_mean_size": 58.8}, "CCSD(T) on a cluster against r²SCAN+rVV10": {"on_each_member's_sign": {"agree": 3, "disagree": 0}, "on_each_pair's_order": {"agree": 2, "disagree": 0, "too_close_to_tell": 1}, "mean_difference": -0.157, "mean_absolute_difference_as_percent_of_the_mean_size": 24.6, "mean_absolute_difference_in_changes_between_members_as_percent_of_their_mean_size": 76.5}, "RPBE against r²SCAN+rVV10": {"on_each_member's_sign": {"agree": 0, "disagree": 3}, "on_each_pair's_order": {"agree": 1, "disagree": 0, "too_close_to_tell": 2}, "mean_difference": 0.89, "mean_absolute_difference_as_percent_of_the_mean_size": 139.8, "mean_absolute_difference_in_changes_between_members_as_percent_of_their_mean_size": 94.1}, "ωB97M-V on a cluster against r²SCAN+rVV10": {"on_each_member's_sign": {"agree": 3, "disagree": 0}, "on_each_pair's_order": {"agree": 2, "disagree": 0, "too_close_to_tell": 1}, "mean_difference": -0.183, "mean_absolute_difference_as_percent_of_the_mean_size": 28.8, "mean_absolute_difference_in_changes_between_members_as_percent_of_their_mean_size": 64.7}}}, {"quantity": "the reaction energy, in eV", "methods_and_checks": ["Plane-wave PAW DFT on slabs in VASP 6.6.1, with no zero-point terms. A learned potential proposed the structures, r²SCAN+rVV10 converged them, and any other method is a single point on those. This sort of step missed our check against measurements. Against 4 measured apparent activation energies, of silanes with silica's OH and of water with Al–CH₃, with zero-point terms added, r²SCAN+rVV10 was off by 0.27 eV on average (31% of their mean size), and too low in 2. On the same structures the error was 0.26 eV (30%) in HSE06-D3(BJ), 0.28 eV (33%) in rev-vdW-DF2, 0.48 eV (56%) in RPBE. Of 5 differences over 0.3 eV between those cases, r²SCAN+rVV10 had the right sign in 3, and was off by 0.45 eV (55%) on average. One reference was measured in supercritical CO₂, and one is our slope through two measured rates. No barrier of a metal precursor, or on a nitride, was checked. As a rough test of energies, one molecule's ligand exchanges in r²SCAN+rVV10 released this share of a whole cycle's measured heat, which includes the film's condensation: 72% for Al₂O₃. These checks, and any counts of repeated searches, are from calculations in our DFT code, another code. On our DFT code's structures for 81 cases, VASP's barriers and energies differed from that code's by a mean 0.016 eV in r²SCAN+rVV10 (1.4% of their mean size), by 0.009 eV or less in HSE06-D3(BJ) and RPBE (under 1%), and by 0.031 eV in rev-vdW-DF2 (3%). In the 38 quickest of 64 cases that were repeated whole, r²SCAN+rVV10's values differed by a median 0.013 eV (1%). But three of those searches ended with another path or site, and had values up to fourfold, or 1.5 eV, apart. RPBE has no dispersion term, so can put a state that dispersion binds, as it does a large adsorbed molecule, far too high. The methods' agreement is therefore also counted without it. A value “on a cluster” is a hybrid's on the slab, corrected to the named method on a cluster that is cut from it, and so isn't independent of that hybrid's."], "members": [{"member": "amorphous SiO₂ with 4.1 OH per nm²", "note": "Its own record lists a doubt. It lies at whichever site of one amorphous patch its own search chose, so a difference from another member can be that of their sites.", "r²SCAN+rVV10": -1.4, "HSE06-D3(BJ)": -1.47, "rev-vdW-DF2": -1.36, "RPBE": -0.62}, {"member": "α-cristobalite SiO₂(101) with 4.9 single silanols per nm²", "r²SCAN+rVV10": -1.25, "CCSD(T) on a cluster": -1.4, "HSE06-D3(BJ)": -1.31, "rev-vdW-DF2": -1.2, "RPBE": -0.65, "ωB97M-V on a cluster": -1.37}, {"member": "β-Si₃N₄(0001) with 6.0 NH₂ and 6.0 NH per nm²", "r²SCAN+rVV10": -1.05, "CCSD(T) on a cluster": -1.25, "HSE06-D3(BJ)": -1.2, "rev-vdW-DF2": -1.02, "RPBE": -0.26, "ωB97M-V on a cluster": -1.22}], "agreement": {"margin": 0.03, "all methods but RPBE and CCSD(T) on a cluster and ωB97M-V on a cluster": {"on_each_member's_sign": {"agree": 3, "disagree": 0}, "on_each_pair's_order": {"agree": 3, "disagree": 0}}, "all methods": {"on_each_member's_sign": {"agree": 3, "disagree": 0}, "on_each_pair's_order": {"agree": 2, "disagree": 0, "too_close_to_tell": 1}}, "HSE06-D3(BJ) against r²SCAN+rVV10": {"on_each_member's_sign": {"agree": 3, "disagree": 0}, "on_each_pair's_order": {"agree": 3, "disagree": 0}, "mean_difference": -0.0933, "mean_absolute_difference_as_percent_of_the_mean_size": 7.6, "mean_absolute_difference_in_changes_between_members_as_percent_of_their_mean_size": 25.7}, "rev-vdW-DF2 against r²SCAN+rVV10": {"on_each_member's_sign": {"agree": 3, "disagree": 0}, "on_each_pair's_order": {"agree": 3, "disagree": 0}, "mean_difference": 0.04, "mean_absolute_difference_as_percent_of_the_mean_size": 3.2, "mean_absolute_difference_in_changes_between_members_as_percent_of_their_mean_size": 5.7}, "RPBE against r²SCAN+rVV10": {"on_each_member's_sign": {"agree": 3, "disagree": 0}, "on_each_pair's_order": {"agree": 2, "disagree": 0, "too_close_to_tell": 1}, "mean_difference": 0.723, "mean_absolute_difference_as_percent_of_the_mean_size": 58.6, "mean_absolute_difference_in_changes_between_members_as_percent_of_their_mean_size": 54.3}, "CCSD(T) on a cluster against r²SCAN+rVV10": {"on_each_member's_sign": {"agree": 2, "disagree": 0}, "on_each_pair's_order": {"agree": 1, "disagree": 0}, "mean_difference": -0.175, "mean_absolute_difference_as_percent_of_the_mean_size": 15.2, "mean_absolute_difference_in_changes_between_members_as_percent_of_their_mean_size": 25.0}, "ωB97M-V on a cluster against r²SCAN+rVV10": {"on_each_member's_sign": {"agree": 2, "disagree": 0}, "on_each_pair's_order": {"agree": 1, "disagree": 0}, "mean_difference": -0.145, "mean_absolute_difference_as_percent_of_the_mean_size": 12.6, "mean_absolute_difference_in_changes_between_members_as_percent_of_their_mean_size": 25.0}}}]}